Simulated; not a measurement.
{"formula": "Zr4FeRh", "space_group": "P4/mcc", "property": "electric field gradients and quadrupole couplings", "method": {"name": "r²SCAN", "program": "dft", "known_error": "In our tests on 74 crystals, none a known magnet or with a U, 83 quadrupole couplings lay typically 10% from the measured ones, but small ones can be far off, and in four salts with nearly degenerate d orbitals Fe's Mössbauer splittings were mostly 1.6 to 3 times too large."}, "notes": ["The gradients are for atoms at rest. Vzz is the tensor's principal value of largest size. A coupling is the size of eQVzz/h, for the isotope's tabulated quadrupole moment Q (Stone, IAEA, INDC(NDS)-0833, 2021).", "The gradients are those of the magnetic state, whose order, uneven filling of the orbitals or slight distortion can give a site a gradient or an asymmetry that the structure's symmetry forbids. Where it makes a site's atoms differ, the largest is given. An NQR line leaves out the hyperfine field of that order, which would split it.", "The remaining notes are on the crystal's structure and ground state.", "r²SCAN puts the magnetic metals Cr, Fe and Co too low in energy beside many of their compounds, so one that has been made can seem unstable, most of all where that element is among its competing phases.", "r²SCAN can give a metal moments that are too large, or that the real one lacks, and can choose the wrong order."], "caution": "Some of these results are doubtful; see the notes after them.", "structure": {"cell": {"a": 6.388, "c": 5.731}, "sites": [["Zr", "8m", 0.1687, 0.3189, 0], ["Fe", "2a", 0, 0, 0.25], ["Rh", "2c", 0.5, 0.5, 0.25]], "relaxed_in": "r²SCAN", "starting_structure": "a calculated one from the Alexandria database"}, "values": {"sites": {"Zr": {"Vzz_1e21_V_per_m2": 8.6, "asymmetry": 0.83, "Vzz_axis": "at right angles to c", "isotope": "91Zr", "quadrupole_coupling_size_MHz": 36.6, "highest_NQR_line_MHz": 9.96}, "Fe": {"Vzz_1e21_V_per_m2": -3.64, "asymmetry": 0.0}, "Rh": {"Vzz_1e21_V_per_m2": -9.94, "asymmetry": 0.0}}}, "ground_state": {"method": "r²SCAN", "program": "dft", "energy_above_hull_meV_per_atom": 53, "magnetic_order": "antiferromagnetic"}, "notes_on_the_results": {"notes": ["At Fe and Rh, a coarser mesh of k-points may change the gradient by up to a quarter, or by 0.04 × 10²¹ V/m² where it is small.", "Where the asymmetry is near 1, Vzz's sign and axis say little."]}, "run_times": {"this_property": ["r²SCAN single point with electric field gradients, 2 runs (24 atoms, spin-polarised): 1.8 min (192 k-points) and 2.5 min (400 k-points) on 16 vCPUs (AMD EPYC)."]}}